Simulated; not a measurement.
{"formula": "NaCu(SO4)F", "space_group": "C2/c", "property": "magnetic ground state among collinear orders", "method": {"name": "r²SCAN", "program": "dft", "known_error": "On insulators without a U in our tests, it told rightly whether a magnet has a net moment or is an antiferromagnet in 124 of 135, missed measured ordered moments by 0.4 μB on average, and gave an order to 9 of 22 that really have none. Its competing phases and elements may have used one too. Put on one zero, their energies agreed within 0.13 meV per atom in nine of ten, but about one magnetic run in fifty ended in another state."}, "notes": ["The moments are spins alone, and a site's is that within a sphere whose radius is about 0.4 of its atom's shortest bond.", "A label such as O1 counts that element's sites, in the structure's order."], "caution": "Some of these results are doubtful; see the notes after them.", "values": {"magnetic_order": "antiferromagnetic", "kind_of_order_is_decided_in_this_method": true, "net_moment_μB_per_formula_unit": 0.0, "site_moments_μB": {"Cu": [0.72, -0.72], "O1": [0.04, -0.04]}, "list_of_orders": [{"order": "the ground state's order (spins opposed in all of the Cu–Cu pairs at 3.41 Å and none at 5.44 Å)", "energy_meV_per_magnetic_atom": -24}, {"order": "spins opposed in all of the Cu–Cu pairs at 3.41 Å and half at 5.44 Å", "energy_meV_per_magnetic_atom": -24}, {"order": "spins opposed in all of the Cu–Cu pairs at 3.41 Å and all at 5.44 Å", "energy_meV_per_magnetic_atom": -24}, {"order": "spins opposed in half of the Cu–Cu pairs at 3.41 Å and none at 5.44 Å", "energy_meV_per_magnetic_atom": -12.2}, {"order": "parallel spins", "energy_meV_per_magnetic_atom": 0}]}, "structure": {"cell": {"a": 6.784, "b": 8.517, "c": 6.839, "beta": 109.41}, "sites": [["Na", "4e", 0, 0.3508, 0.25], ["Cu", "4a", 0, 0, 0], ["S", "4e", 0, 0.6985, 0.25], ["O", "8f", 0.1148, 0.1982, 0.6453], ["O", "8f", 0.1488, 0.4006, 0.9059], ["F", "4e", 0, 0.0926, 0.25]], "relaxed_in": "r²SCAN", "starting_structure": "a calculated one from the Materials Project"}, "ground_state": {"method": "r²SCAN", "program": "dft", "energy_above_hull_meV_per_atom": 0}, "notes_on_the_results": {"notes": ["By their coarse meshes of k-points, the list's energies can be several meV off.", "Spins are opposed in all of the Cu–Cu pairs at 3.42 Å. The spins form alternating (001) layers, 3.2 Å apart.", "This is the lowest state found from ten collinear starts. The list's distances and energies, per Cu, are from rougher runs with fewer k-points, on the structure relaxed from parallel spins. With the two compared states relaxed and with the full k-points, this state lies 25 meV per Cu below parallel spins. The list leaves out further states, from −12.0 up.", "Without a U, the gap in r²SCAN of a compound with moments on an open d shell can be several times too narrow."]}}